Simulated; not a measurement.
{"formula": "Mg3Zn3Al8", "space_group": "Immm", "property": "electric field gradients and quadrupole couplings", "method": {"name": "r²SCAN", "program": "dft", "known_error": "In our tests on 74 crystals, 83 quadrupole couplings of various elements lay typically 10% from the measured ones, and within 25% four times in five, though small ones can be far off."}, "notes": ["The gradients are for atoms at rest. Vzz is the tensor's principal value of largest size. A coupling is the size of eQVzz/h, for the isotope's tabulated quadrupole moment Q (Stone, IAEA, INDC(NDS)-0833, 2021). A site's number counts its element's sites in the structure's order."], "caution": "Some of these results are doubtful; see the notes after them.", "values": {"sites": {"Mg1": {"Vzz_1e21_V_per_m2": 0.93, "asymmetry": 0.39, "isotope": "25Mg", "quadrupole_coupling_size_MHz": 4.5, "highest_NQR_line_MHz": 1.31}, "Mg2": {"Vzz_1e21_V_per_m2": 0.23, "asymmetry": 0.14, "isotope": "25Mg", "quadrupole_coupling_size_MHz": 1.11, "highest_NQR_line_MHz": 0.333}, "Zn1": {"Vzz_1e21_V_per_m2": -1.5, "asymmetry": 0.84, "isotope": "67Zn", "quadrupole_coupling_size_MHz": 4.41, "highest_NQR_line_MHz": 1.2}, "Zn2": {"Vzz_1e21_V_per_m2": 1.93, "asymmetry": 0.39, "isotope": "67Zn", "quadrupole_coupling_size_MHz": 5.7, "highest_NQR_line_MHz": 1.66}, "Al1": {"Vzz_1e21_V_per_m2": 0.85, "asymmetry": 0.16, "Vzz_axis": "at 53° to its shortest bond (to Al)", "isotope": "27Al", "quadrupole_coupling_size_MHz": 3.03, "highest_NQR_line_MHz": 0.903}, "Al2": {"Vzz_1e21_V_per_m2": 0.49, "asymmetry": 0.86, "Vzz_axis": "at 81° to its shortest bond (to Al)", "isotope": "27Al", "quadrupole_coupling_size_MHz": 1.75, "highest_NQR_line_MHz": 0.473}}}, "structure": {"cell": {"a": 4.204, "b": 10.143, "c": 11.575}, "sites": [["Mg", "2a", 0, 0, 0], ["Mg", "4i", 0, 0, 0.2867], ["Zn", "2d", 0.5, 0, 0.5], ["Zn", "4h", 0, 0.1605, 0.5], ["Al", "8l", 0, 0.2914, 0.1469], ["Al", "8l", 0, 0.371, 0.3664]], "relaxed_in": "r²SCAN", "starting_structure": "a guess, made by putting other elements into a known structure and scaling its cell"}, "ground_state": {"method": "r²SCAN", "program": "dft", "energy_above_hull_meV_per_atom": 102, "magnetic_order": "none"}, "notes_on_the_results": {"notes": ["At Al1, a coarser mesh of k-points changes the gradient by 6%.", "At Al2, a coarser mesh of k-points changes the gradient by 12%.", "By Löwdin's projections, Al1's p orbital along the axis of Vzz holds 0.87 electrons, and the two across it 0.86 each on average; Al2's p orbital along the axis of Vzz holds 0.88 electrons, and the two across it 0.90 each on average. These counts move charge from anions to cations, so they compare only between sites with like neighbours, and to about 0.03 electron. In our tests an imbalance of under 0.2 electron followed the gradient poorly.", "At Mg1, Mg2, Zn1 and Zn2, a coarser mesh of k-points may change the gradient by up to a quarter, or by 0.04 × 10²¹ V/m² where it is small.", "Where the asymmetry is near 1, Vzz's sign and axis say little."]}, "run_times": {"this_property": ["r²SCAN single point with electric field gradients, 2 runs (14 atoms): 9 s (375 k-points) and 14 s (864 k-points) on 16 vCPUs (AMD EPYC).", "r²SCAN single point (14 atoms, 375 k-points): 10 s on 16 vCPUs (AMD EPYC).", "Together these used 8.8 vCPU-minutes."]}}